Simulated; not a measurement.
{"material": "amorphous Ta₅₄Zn₃₀Si₁₆ oxide", "family": "optical oxide films and glasses", "design": {"base": "Ta", "second": "Zn", "second_percent": 30, "third": "Si", "third_percent": 16, "fourth": null, "fourth_percent": 0}, "nominal_atomic_percent": {"O": 66.33, "Si": 5.39, "Ta": 18.18, "Zn": 10.1}, "method": "One cell of this glass, which learned potentials quenched from the melt and DFT then relaxed. One cell's values scatter about the glass's. Springs kept the hot anions from pairing. So fast a quench leaves more disorder than a real glass has, and the composition may really crystallise or unmix. VASP then calculated the cells in r²SCAN+rVV10 at one k-point, without spin. A cell counts as relaxed if no force is over 0.15 eV/Å. A learned potential proposes how the ions follow a strain or a field, and directions in which it slides are pinned. That can leave one cell's modulus a fifth too high. The moduli are Voigt's averages, an upper bound. Neighbours are counted within 1.32 times the cation's usual distance to its three nearest anions, and their means are over the cations. The mean bond length averages each kind of bond's median. The formation energy is from the elements' crystals and molecules, whose runs had their own cutoff and k-meshes, with no correction. The electrons' responses are plain r²SCAN's. The spectrum is of independent electrons on a finer mesh, with the empty bands raised by HSE06's shift. Tauc's line is fitted where α is 30,000 to 200,000 per cm, and no gap is given where it ends well below the cells' lowest transitions. The index is at 633 nm, from ε∞ in a finite field, with that spectrum's dispersion.", "check_against_measurements": {"summary": "Against measurements on dense films and bulk glasses of oxides and oxynitrides, this method's mean error, and its root-mean-square error in a change, were: density 1% low and 5% (45 cases); Young's modulus 18% low and 21% (29 cases); index 1% high and 3% (34 cases); dielectric constant κ 3% low and 37% (76 cases); Tauc gap 13% low and 23% (31 cases, and 1 with no value). Over amorphous materials of all sorts, they were 1% high and 2% for 50 bond lengths, and 1% high and 13% for 53 coordination numbers. No formation energy or thermal conductivity was compared.", "properties": {"density": {"bar": "met", "least_change_taken_as_resolved": "12%"}, "Young's modulus": {"bar": "missed, with an error in a change of 21% (23% among films), against a bar of 11% and 64% for predicting no change", "least_change_taken_as_resolved": "26%"}, "refractive index": {"bar": "missed, with an error in a change of 4.1% among films, against a bar of 3.5% and 19% for predicting no change", "least_change_taken_as_resolved": "7%"}, "dielectric constant κ": {"bar": "missed, with an error in a change of 37% (45% among films), against a bar of 15% and 90% for predicting no change", "least_change_taken_as_resolved": "57%"}, "Tauc gap": {"bar": "missed, with an error in a change of 23%, against a bar of 9% and 39% for predicting no change", "least_change_taken_as_resolved": "26%"}, "mean bond length": {"bar": "missed, with an error in a change of 2.7% among films, against a bar of 2% and 22% for predicting no change", "least_change_taken_as_resolved": "4%"}, "mean coordination number": {"bar": "missed, with an error in a change of 13% (15% among films), against a bar of 10% and 69% for predicting no change", "least_change_taken_as_resolved": "17%"}}}, "atoms_in_the_cell": {"O": 65, "Si": 5, "Ta": 18, "Zn": 10}, "density_g_per_cm3": 6.565, "youngs_modulus_gpa": 84.852, "mean_coordination": 5.091, "mean_bond_length_angstrom": 1.934, "formation_energy_ev_per_atom": -2.721, "static_dielectric_constant": 14.368, "refractive_index": 1.977, "tauc_gap_ev": 4.763, "bulk_modulus_gpa": 71.508, "shear_modulus_gpa": 32.579, "electronic_dielectric_constant": 3.775, "hse06_gap_between_levels_at_gamma_ev": 4.78, "failures": [], "structure_from_the_learned_potential": {"cubic_cell_side_angstrom": 10.906, "positions_angstrom": {"O": [[4.976, 3.23, 4.304], [6.343, 7.186, 1.96], [10.659, 9.912, 2.216], [5.141, 1.712, 7.033], [2.92, 2.298, 2.756], [2.585, 7.314, 9.319], [1.766, 8.436, 5.431], [0.347, 1.318, 0.393], [4.318, 0.573, 0.932], [7.121, 0.036, 7.676], [7.882, 8.633, 8.953], [1.336, 3.24, 9.918], [3.636, 6.791, 6.16], [3.217, 4.893, 9.401], [8.755, 7.042, 3.483], [2.569, 4.46, 1.276], [4.906, 0.398, 3.433], [3.772, 5.753, 3.349], [3.419, 0.368, 8.834], [2.743, 4.023, 5.148], [8.53, 3.311, 3.952], [5.863, 7.166, 7.686], [9.843, 4.904, 5.925], [5.352, 9.21, 0.681], [4.693, 9.889, 6.409], [10.25, 8.774, 4.545], [0.683, 10.654, 5.449], [7.778, 3.378, 6.795], [1.011, 5.299, 7.459], [4.784, 9.217, 9.055], [1.055, 5.943, 4.551], [5.179, 4.392, 6.991], [9.219, 0.841, 9.862], [7.92, 10.328, 0.749], [9.239, 1.273, 2.191], [6.465, 5.667, 4.562], [9.899, 3.908, 8.536], [8.714, 1.036, 5.732], [7.941, 4.668, 1.893], [9.413, 3.237, 0.151], [9.531, 9.972, 7.142], [6.689, 1.655, 1.423], [5.133, 3.746, 1.448], [3.134, 1.391, 5.265], [2.305, 10.804, 3.232], [1.827, 8.057, 2.984], [6.935, 9.802, 3.075], [1.162, 6.823, 0.472], [2.283, 9.461, 10.833], [10.529, 9.5, 10.482], [10.584, 6.864, 9.249], [4.419, 8.355, 4.006], [0.208, 2.772, 5.679], [3.86, 2.578, 10.057], [2.726, 2.958, 7.56], [6.569, 3.453, 9.826], [0.022, 3.59, 2.439], [6.368, 6.949, 10.25], [0.31, 1.368, 8.171], [7.477, 9.53, 5.518], [8.024, 5.989, 8.348], [0.984, 9.124, 8.178], [10.191, 7.309, 6.653], [4.147, 6.883, 0.686], [5.869, 0.627, 9.873]], "Si": [[5.607, 7.587, 0.591], [2.773, 3.347, 9.139], [3.392, 0.988, 3.704], [7.054, 7.307, 8.786], [8.174, 10.599, 6.483]], "Ta": [[5.134, 10.901, 7.827], [5.572, 2.384, 10.854], [6.123, 10.802, 1.754], [9.97, 5.746, 7.904], [10.481, 2.436, 9.632], [1.05, 4.538, 5.785], [7.316, 6.002, 3.003], [9.073, 2.923, 5.65], [3.066, 7.244, 4.384], [4.215, 3.067, 6.111], [0.969, 8.163, 9.993], [3.856, 10.299, 10.384], [9.219, 3.165, 2.038], [2.739, 5.893, 0.03], [3.97, 3.958, 2.851], [0.968, 9.548, 3.631], [9.795, 0.03, 0.842], [0.235, 8.999, 6.439]], "Zn": [[8.461, 9.033, 3.901], [1.355, 1.308, 6.424], [1.408, 2.741, 1.341], [7.581, 10.383, 9.654], [10.18, 6.663, 4.696], [5.502, 6.126, 6.104], [3.948, 7.658, 7.937], [6.826, 4.257, 8.147], [10.456, 10.581, 8.76], [5.608, 9.72, 4.694]]}}, "structure_relaxed_by_dft": {"cubic_cell_side_angstrom": 10.88, "positions_angstrom": {"O": [[5.025, 3.171, 4.269], [6.35, 7.21, 1.983], [10.605, 9.874, 2.224], [5.086, 1.711, 7.065], [2.886, 2.264, 2.765], [2.553, 7.265, 9.346], [1.777, 8.44, 5.409], [0.369, 1.33, 0.386], [4.318, 0.629, 0.942], [7.096, 0.048, 7.638], [7.875, 8.633, 8.92], [1.312, 3.316, 9.839], [3.598, 6.76, 6.175], [3.283, 4.901, 9.398], [8.78, 6.972, 3.428], [2.528, 4.428, 1.309], [4.912, 0.396, 3.419], [3.8, 5.748, 3.325], [3.37, 0.341, 8.764], [2.79, 3.993, 5.023], [8.473, 3.359, 3.941], [5.838, 7.15, 7.692], [9.884, 4.881, 5.913], [5.315, 9.211, 0.688], [4.678, 9.869, 6.345], [10.233, 8.711, 4.544], [0.666, 10.619, 5.402], [7.737, 3.406, 6.744], [1.012, 5.297, 7.511], [4.763, 9.197, 9.035], [1.112, 5.902, 4.615], [5.166, 4.395, 6.956], [9.208, 0.835, 9.836], [7.9, 10.317, 0.743], [9.224, 1.278, 2.213], [6.465, 5.676, 4.576], [9.838, 3.869, 8.472], [8.694, 1.052, 5.705], [7.832, 4.635, 1.825], [9.38, 3.218, 0.132], [9.528, 9.968, 7.126], [6.705, 1.692, 1.397], [5.066, 3.716, 1.436], [3.135, 1.361, 5.258], [2.328, 10.726, 3.209], [1.834, 7.995, 2.981], [6.944, 9.791, 3.053], [1.138, 6.804, 0.52], [2.271, 9.452, 10.81], [10.491, 9.473, 10.486], [10.53, 6.843, 9.258], [4.434, 8.32, 4.006], [0.233, 2.754, 5.672], [3.812, 2.539, 9.969], [2.669, 3.075, 7.461], [6.508, 3.462, 9.786], [10.843, 3.635, 2.443], [6.355, 6.966, 10.246], [0.351, 1.352, 8.153], [7.492, 9.487, 5.497], [8.005, 5.979, 8.336], [0.986, 9.064, 8.18], [10.158, 7.287, 6.645], [4.135, 6.861, 0.723], [5.833, 0.603, 9.868]], "Si": [[5.585, 7.586, 0.621], [2.76, 3.392, 9.076], [3.388, 0.959, 3.691], [7.044, 7.302, 8.78], [8.166, 10.582, 6.455]], "Ta": [[5.109, 10.831, 7.795], [5.516, 2.401, 10.832], [6.132, 10.8, 1.729], [9.952, 5.737, 7.885], [10.461, 2.443, 9.584], [1.135, 4.479, 5.845], [7.296, 5.97, 2.992], [9.06, 2.943, 5.629], [3.065, 7.215, 4.382], [4.247, 3.051, 6.06], [0.942, 8.133, 10.023], [3.836, 10.325, 10.358], [9.141, 3.175, 2.02], [2.726, 5.868, 0.061], [3.928, 3.936, 2.886], [0.97, 9.504, 3.625], [9.774, 0.053, 0.855], [0.235, 8.969, 6.433]], "Zn": [[8.458, 8.973, 3.857], [1.376, 1.272, 6.398], [1.372, 2.731, 1.4], [7.565, 10.382, 9.617], [10.193, 6.604, 4.667], [5.489, 6.151, 6.089], [3.917, 7.584, 7.981], [6.805, 4.27, 8.123], [10.471, 10.539, 8.759], [5.629, 9.692, 4.657]]}}, "run_times": ["melt and quench on the learned potential PET-MAD-S 1.6 (with VASP's single points, to correct its pressure), 6 runs (98 to 101 atoms): 4,174 to 5,023 s each on 4 vCPUs (Intel Xeon).", "r²SCAN+rVV10 relaxation in VASP, 6 runs (98 to 101 atoms): 575 to 3,801 s each on 16 vCPUs (AMD EPYC, Intel Xeon).", "r²SCAN response to a field in VASP, 4 runs (98 to 101 atoms): 1,401 to 2,098 s each on 16 vCPUs (AMD EPYC, Intel Xeon).", "r²SCAN+rVV10 force constants in VASP, 4 runs (98 to 101 atoms): 1,192 to 1,677 s each on 16 vCPUs (AMD EPYC, Intel Xeon).", "r²SCAN+rVV10 elastic constants in VASP, 6 runs (98 to 101 atoms): 1,836 to 3,522 s each on 16 vCPUs (AMD EPYC, Intel Xeon).", "HSE06 levels in VASP, 4 runs (98 to 101 atoms): 198 to 374 s each on 16 vCPUs (AMD EPYC, Intel Xeon).", "r²SCAN optical spectrum in VASP, 4 runs (98 to 101 atoms): 599 to 915 s each on 16 vCPUs (AMD EPYC, Intel Xeon)."]}